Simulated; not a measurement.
{"formula": "Sc2Hf3ZrN6", "space_group": "C2/m", "property": "relaxed structure and formation energy", "method": {"name": "r²SCAN", "program": "dft", "known_error": "On compounds other than oxides and halides in our tests, it missed measured formation enthalpies by 0.06 eV per atom and volumes by 1.6% on average. Its competing phases and elements may have used any of our builds. Put on one zero, their energies agreed within 0.13 meV per atom in nine of ten, but about one magnetic run in fifty ended in another state."}, "notes": ["A learned potential took the relaxation's first steps, and DFT finished it. No distortion of lower symmetry was looked for, except any that an order of spins or orbitals brings, so the crystal may be unstable against one.", "The values with spin–orbit coupling rest on a further run, with no atom moved. All the others leave it out.", "The hull is built from a list of measured and predicted phases of these elements, in the same method. Most of those were relaxed by a learned potential and then loosely by DFT, which in a few left the potential's cell as it was.", "In our tests the cohesive energies of 22 transition metals missed by 0.4 eV per atom on average, and a compound carries its elements' errors in proportion.", "The states at the Fermi level are averaged over about 0.1 eV.", "A label such as Hf1 counts that element's sites, in the structure's order.", "The formation energy is relative to hcp Sc (ferromagnetic in r²SCAN, unlike the real metal; the moments lower that metal by about 40 meV per Sc atom), hcp Hf, ω-Zr (lower in r²SCAN than its usual form) and N₂ molecules.", "Our list of phases has no other structure of this formula, so none was compared."], "structure": {"cell": {"a": 5.541, "b": 9.604, "c": 5.54, "beta": 109.48}, "sites": [["Sc", "4g", 0, 0.1672, 0], ["Hf", "2c", 0, 0, 0.5], ["Hf", "4h", 0, 0.3316, 0.5], ["Zr", "2b", 0, 0.5, 0], ["N", "4i", 0.2494, 0, 0.2568], ["N", "8j", 0.247, 0.1683, 0.7456]], "relaxed_in": "r²SCAN", "before_relaxation": {"source": "a calculated one from the Alexandria database", "space_group": "C2/m", "cell": {"a": 5.564, "b": 9.636, "c": 5.571, "beta": 109.57}, "sites": [["Sc", "4g", 0, 0.167, 0], ["Hf", "2c", 0, 0, 0.5], ["Hf", "4h", 0, 0.3315, 0.5], ["Zr", "2b", 0, 0.5, 0], ["N", "4i", 0.2489, 0, 0.2587], ["N", "8j", 0.2461, 0.1688, 0.7443]]}}, "values": {"formation_energy_eV_per_atom": -2.051, "energy_above_hull_meV_per_atom": 13, "cohesive_energy_eV_per_atom": 7.18, "band_gap_eV": 0.0, "states_at_fermi_level_per_eV_per_atom": 0.25, "unenhanced_sommerfeld_coefficient_mJ_per_K2_per_mol_of_atoms": 0.6, "density_g_per_cm3": 9.57, "volume_Å3_per_atom": 11.58, "magnetic_order": "none", "formation_energy_with_spin_orbit_eV_per_atom": -2.049, "band_gap_with_spin_orbit_eV": 0.0, "states_at_fermi_level_with_spin_orbit_per_eV_per_atom": 0.26, "dimensions_of_bonding": 3, "is_polar": false, "nearest_neighbours_Å": {"Hf–N": 2.22, "Sc–N": 2.26, "Zr–N": 2.29}, "neighbours": {"Sc": "6 N (2 at 2.26, 2 at 2.27 and 2 at 2.28 Å), 6 Hf (2 at 3.19 and 4 at 3.20 Å), 3 Sc (2 at 3.19 and 1 at 3.21 Å) and 3 Zr at 3.20 Å [ScN₆ octahedron]", "Hf1": "6 N (2 at 2.23 and 4 at 2.26 Å), 6 Hf (2 at 3.18 and 4 at 3.21 Å), 2 Zr at 3.20 Å and 4 Sc at 3.20 Å [HfN₆ octahedron]", "Hf2": "6 N (2 at 2.22 and 4 at 2.26 Å), 6 Hf (3 at 3.18, 2 at 3.21 and 1 at 3.23 Å), 4 Sc (2 at 3.19 and 2 at 3.20 Å) and 2 Zr at 3.21 Å [HfN₆ octahedron]", "Zr": "6 N (4 at 2.29 and 2 at 2.30 Å), 6 Sc at 3.20 Å and 6 Hf (2 at 3.20 and 4 at 3.21 Å) [ZrN₆ octahedron]", "N1": "3 Hf (1 at 2.23 and 2 at 2.26 Å), 2 Sc at 2.28 Å and 1 Zr at 2.30 Å", "N2": "3 Hf (1 at 2.22 and 2 at 2.26 Å), 2 Sc at 2.26 and 2.27 Å and 1 Zr at 2.29 Å"}, "lowest_mixture_of_other_formulas": [{"formula": "ScHfN2", "space_group": "R-3m", "share_of_atoms": 0.667, "formation_energy_eV_per_atom": -2.111, "structure_is_from": "Alexandria"}, {"formula": "HfZrN2", "space_group": "P6_3/mmc", "share_of_atoms": 0.333, "formation_energy_eV_per_atom": -1.97, "structure_is_from": "Alexandria"}], "energy_above_that_mixture_meV_per_atom": 13}, "notes_on_the_results": {"notes": ["Through its 6 N, Sc shares edges with 3 Sc, 6 Hf and 3 Zr, and corners with 6 Hf. Through its 6 N, each Hf shares edges with 4 Sc, 6 Hf and 2 Zr, and corners with 4 Sc and 2 Zr. Through its 6 N, Zr shares edges with 6 Sc and 6 Hf, and corners with 6 Hf.", "No lower state came from starting with parallel spins."]}, "run_times": {"relaxation_and_ground_state": ["The learned potential PET-MAD, first guess at the structure, which DFT may not use (12 atoms): 14 s on 4 vCPUs (AMD EPYC).", "r²SCAN single point, 2 runs (12 atoms): 11 s (4×4×4 k-mesh, spin-polarised) and 15 s (294 k-points, light settings) on 4 vCPUs (AMD EPYC).", "r²SCAN single point, 3 runs (12 atoms): from 8 s (294 k-points, spin-polarised, light settings) to 13 s (648 k-points) on 16 vCPUs (AMD EPYC), summing to 31 s.", "r²SCAN relaxation, 2 runs (12 atoms): 11 s (256 k-points, 5 steps) and 25 s (648 k-points, 4 steps) on 16 vCPUs (AMD EPYC).", "r²SCAN single point with band energies (12 atoms, 288 k-points, bands at 452 k-points): 23 s on 16 vCPUs (AMD EPYC).", "r²SCAN single point with density of states (12 atoms, 135 k-points, 1,080-point k-mesh for the density of states): 12 s on 16 vCPUs (AMD EPYC).", "r²SCAN+SOC single point with density of states (12 atoms, 135 k-points, 1,080-point k-mesh for the density of states): 33 s on 16 vCPUs (AMD EPYC).", "Together these used 39 vCPU-minutes."]}}